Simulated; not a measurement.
{"formula": "Ni2PdPt8", "space_group": "C2/m", "property": "Bader charges", "method": {"name": "r²SCAN, with Bader's analysis of the density", "program": "our DFT code", "known_error": "In our tests on over 100 crystals, our DFT code's and VASP's mean charges of an element differed by 0.01 e in the median, and by about 0.3 e at most, in perchlorates, where our DFT code's match a calculation with all the electrons."}, "notes": ["Sites are numbered by element in the order of the structure's list, and are given only where an element's atoms differ by 0.05 e or more.", "A Bader charge is not an oxidation state: in a salt it's usually smaller, and in an alloy it also counts how the atoms share the space.", "Our own script averages the atoms' charges, and gives any maximum of the density on a bond between two like atoms of a non-metal or metalloid to those atoms.", "Electrons between the atoms, as in an electride, count as an atom's unless the density has a maximum there.", "The values leave out spin–orbit coupling.", "The remaining notes are on the crystal's structure and ground state.", "r²SCAN can give a metal moments that are too large, or that the real one lacks, and can choose the wrong order."], "structure": {"cell": {"a": 13.977, "b": 3.865, "c": 6.169, "beta": 105.97}, "sites": [["Ni", "4i", 0.2724, 0, 0.3618], ["Pd", "2a", 0, 0, 0], ["Pt", "4i", 0.0981, 0, 0.4608], ["Pt", "4i", 0.1831, 0, 0.9188], ["Pt", "4i", 0.3559, 0, 0.7967], ["Pt", "4i", 0.4518, 0, 0.2731]], "relaxed_in": "r²SCAN", "starting_structure": "a calculated one from the Alexandria database"}, "values": {"mean_charges_e": {"Ni": 0.54, "Pd": 0.14, "Pt": -0.15}, "charges_of_unlike_sites_e": {"Pt1": -0.17, "Pt2": -0.14, "Pt3": -0.19, "Pt4": -0.11}, "mean_basin_volumes_Å3": {"Ni": 9.8, "Pd": 13.7, "Pt": 15.9}}, "ground_state": {"method": "r²SCAN", "program": "our DFT code", "energy_above_hull_meV_per_atom": 10, "magnetic_order": "ferromagnetic"}, "run_times": {"this_property": ["Our DFT code, r²SCAN single point with Bader charges (11 atoms, 640 k-points, spin-polarised): 1.8 min on 16 vCPUs (Intel Xeon)."]}}